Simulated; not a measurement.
{"formula": "MgZn2MoN4", "space_group": "I-42m", "property": "spin–orbit splittings at the band edges", "method": {"name": "r²SCAN with spin–orbit coupling", "program": "dft", "known_error": "In our tests on 11 semiconductors with no atom heavier than tellurium, r²SCAN's split-off energies were typically 5% under the measured ones (in Carrier and Wei, arXiv:cond-mat/0403409), while its gaps are usually too narrow, and its spin splittings have had only one test against measurement (Sakano et al., arXiv:1205.3005)."}, "notes": ["The bands, and so the gap, were made self-consistent with spin–orbit coupling, with no atom moved.", "Coordinates of k are in the reciprocal axes of the conventional cell.", "The remaining notes are on the crystal's structure and ground state.", "The gap in r²SCAN is typically 20 to 30% too narrow, by our tests."], "structure": {"cell": {"a": 4.69, "c": 8.945}, "sites": [["Mg", "2a", 0, 0, 0], ["Zn", "4d", 0, 0.5, 0.25], ["Mo", "2b", 0, 0, 0.5], ["N", "8i", 0.23, 0.23, 0.3803]], "relaxed_in": "r²SCAN", "starting_structure": "a calculated one from the Alexandria database"}, "values": {"r²SCAN_gap_without_the_coupling_eV": 2.02, "r²SCAN_gap_with_the_coupling_eV": 1.99, "valence_top_at": "zone-boundary point k = (0, 0, 1)", "conduction_bottom_at": "zone-boundary point k = (0, 0, 1)", "valence_spin_splitting_meV": 0, "valence_spin_splitting_coefficient_α_eV_Å": "under 0.05", "conduction_spin_splitting_meV": 0, "conduction_spin_splitting_coefficient_α_eV_Å": "under 0.05"}, "ground_state": {"method": "r²SCAN", "program": "dft", "energy_above_hull_meV_per_atom": 12, "magnetic_order": "none"}, "notes_on_the_results": {"notes": ["Without the coupling, neither edge is a threefold level that lies clear of the other bands, so no split-off energy is given.", "Spins at the valence edge: the band's two branches lie within 1 meV of each other. Near the zone-boundary point k = (0, 0, 1) they have no splitting that is linear in k, or one with a coefficient under 0.05 eV Å. The fit gives about 0.022, which is too small to be resolved here.", "Spins at the conduction edge: the band's two branches lie within 1 meV of each other. Near the zone-boundary point k = (0, 0, 1) they have no splitting that is linear in k, or one with a coefficient under 0.05 eV Å."]}, "run_times": {"this_property": ["r²SCAN+SOC single point with band energies (8 atoms, 5×5×5 k-mesh, with a search for the band edges over many further k-points): 11 s on 16 vCPUs (AMD EPYC)."]}}